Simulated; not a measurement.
{"formula": "Mg2Ir3In", "space_group": "Cmmm", "property": "Bader charges", "method": {"name": "r²SCAN, with Bader's analysis of the density", "program": "our DFT code", "known_error": "In our tests on over 100 crystals, our DFT code's and VASP's mean charges of an element differed by 0.01 e in the median, and by about 0.3 e at most, in perchlorates, where our DFT code's match a calculation with all the electrons."}, "notes": ["Sites are numbered by element in the order of the structure's list, and are given only where an element's atoms differ by 0.05 e or more.", "A Bader charge is not an oxidation state: in a salt it's usually smaller, and in an alloy it also counts how the atoms share the space.", "Our own script averages the atoms' charges, and gives any maximum of the density on a bond between two like atoms of a non-metal or metalloid to those atoms.", "Electrons between the atoms, as in an electride, count as an atom's unless the density has a maximum there.", "The values leave out spin–orbit coupling."], "structure": {"cell": {"a": 4.423, "b": 13.271, "c": 3.155}, "sites": [["Mg", "4i", 0, 0.3323, 0], ["Ir", "2c", 0.5, 0, 0.5], ["Ir", "4j", 0, 0.1693, 0.5], ["In", "2a", 0, 0, 0]], "relaxed_in": "r²SCAN", "starting_structure": "a calculated one from the Alexandria database"}, "values": {"mean_charges_e": {"Mg": 1.63, "Ir": -1.36, "In": 0.82}, "charges_of_unlike_sites_e": {"Ir1": -1.24, "Ir2": -1.42}, "mean_basin_volumes_Å3": {"Mg": 4.9, "Ir": 23.1, "In": 13.5}}, "ground_state": {"method": "r²SCAN", "program": "our DFT code", "energy_above_hull_meV_per_atom": 63, "magnetic_order": "none"}, "notes_on_the_results": {"notes": ["The remaining notes are on the crystal's structure and ground state.", "Spin–orbit coupling takes the ground state's density of states at the Fermi level from 0.33 to 0.45 per eV per atom."]}, "run_times": {"this_property": ["Our DFT code, r²SCAN single point with Bader charges (6 atoms, 972 k-points): 21 s on 4 vCPUs (AMD EPYC)."]}}